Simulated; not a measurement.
{"formula": "NiZr4(PO4)6", "space_group": "Pc", "property": "electric field gradients and quadrupole couplings", "method": {"name": "r²SCAN+U (U = 2.4 eV on Ni)", "program": "our DFT code", "known_error": "In our tests on 74 crystals, none a known magnet or with a U, 83 quadrupole couplings lay typically 10% from the measured ones, but small ones can be far off, and in four salts with nearly degenerate d orbitals Fe's Mössbauer splittings were mostly 1.6 to 3 times too large."}, "notes": ["The gradients are for atoms at rest. Vzz is the tensor's principal value of largest size. A coupling is the size of eQVzz/h, for the isotope's tabulated quadrupole moment Q (Stone, IAEA, INDC(NDS)-0833, 2021). A site's number counts its element's sites in the structure's order.", "The gradient at Ni is less sure than the known error says. In our repeats of gradients over 0.3 × 10²¹ V/m² that passed our other checks, our DFT code's and VASP's sizes differed by over a quarter at 17 of 48 sites of Ni and 12 of 44 of Ir, against 4% of all others.", "The gradients are those of the magnetic state, whose order, uneven filling of the orbitals or slight distortion can give a site a gradient or an asymmetry that the structure's symmetry forbids. Where it makes a site's atoms differ, the largest is given. An NQR line leaves out the hyperfine field of that order, which would split it.", "The remaining notes are on the crystal's structure and ground state.", "In our tests on oxides of divalent Mn or Ni, the gap in r²SCAN with a U was mostly too narrow, by up to 1.8 eV.", "r²SCAN+U can choose the wrong magnetic order, or give one to a crystal that really has none."], "caution": "Some of these results are doubtful; see the notes after them.", "values": {"sites": {"Ni": {"Vzz_1e21_V_per_m2": -7.65, "asymmetry": 0.35, "isotope": "61Ni", "quadrupole_coupling_size_MHz": 30.0, "highest_NQR_line_MHz": 15.3}, "Zr1": {"Vzz_1e21_V_per_m2": -8.62, "asymmetry": 0.57, "isotope": "91Zr", "quadrupole_coupling_size_MHz": 36.7, "highest_NQR_line_MHz": 10.4}, "Zr2": {"Vzz_1e21_V_per_m2": -4.79, "asymmetry": 0.94, "isotope": "91Zr", "quadrupole_coupling_size_MHz": 20.4, "highest_NQR_line_MHz": 5.45}, "Zr3": {"Vzz_1e21_V_per_m2": 3.95, "asymmetry": 0.96, "isotope": "91Zr", "quadrupole_coupling_size_MHz": 16.8, "highest_NQR_line_MHz": 4.48}, "Zr4": {"Vzz_1e21_V_per_m2": -6.78, "asymmetry": 0.92, "isotope": "91Zr", "quadrupole_coupling_size_MHz": 28.8, "highest_NQR_line_MHz": 7.74}, "P1": {"Vzz_1e21_V_per_m2": 0.87, "asymmetry": 0.67}, "P2": {"Vzz_1e21_V_per_m2": 2.12, "asymmetry": 0.26}, "P3": {"Vzz_1e21_V_per_m2": 1.1, "asymmetry": 0.62}, "P4": {"Vzz_1e21_V_per_m2": 1.16, "asymmetry": 0.89}, "P5": {"Vzz_1e21_V_per_m2": 2.23, "asymmetry": 0.81}, "P6": {"Vzz_1e21_V_per_m2": 2.08, "asymmetry": 0.41}, "O1": {"Vzz_1e21_V_per_m2": 9.01, "asymmetry": 0.12, "Vzz_axis": "towards a neighbouring P", "isotope": "17O", "quadrupole_coupling_size_MHz": 5.57, "highest_NQR_line_MHz": 1.67}, "O2": {"Vzz_1e21_V_per_m2": 8.91, "asymmetry": 0.02, "Vzz_axis": "towards a neighbouring P", "isotope": "17O", "quadrupole_coupling_size_MHz": 5.51, "highest_NQR_line_MHz": 1.65}, "O3": {"Vzz_1e21_V_per_m2": 8.48, "asymmetry": 0.62, "Vzz_axis": "towards a neighbouring P", "isotope": "17O", "quadrupole_coupling_size_MHz": 5.25, "highest_NQR_line_MHz": 1.48}, "O4": {"Vzz_1e21_V_per_m2": 9.3, "asymmetry": 0.07, "Vzz_axis": "towards a neighbouring P", "isotope": "17O", "quadrupole_coupling_size_MHz": 5.75, "highest_NQR_line_MHz": 1.72}, "O5": {"Vzz_1e21_V_per_m2": 9.36, "asymmetry": 0.14, "Vzz_axis": "towards a neighbouring P", "isotope": "17O", "quadrupole_coupling_size_MHz": 5.79, "highest_NQR_line_MHz": 1.73}, "O6": {"Vzz_1e21_V_per_m2": 8.9, "asymmetry": 0.88, "Vzz_axis": "towards a neighbouring P", "isotope": "17O", "quadrupole_coupling_size_MHz": 5.51, "highest_NQR_line_MHz": 1.49}, "O7": {"Vzz_1e21_V_per_m2": 9.21, "asymmetry": 0.16, "Vzz_axis": "towards a neighbouring P", "isotope": "17O", "quadrupole_coupling_size_MHz": 5.7, "highest_NQR_line_MHz": 1.7}, "O8": {"Vzz_1e21_V_per_m2": 9.19, "asymmetry": 0.02, "Vzz_axis": "towards a neighbouring P", "isotope": "17O", "quadrupole_coupling_size_MHz": 5.69, "highest_NQR_line_MHz": 1.71}, "O9": {"Vzz_1e21_V_per_m2": 9.33, "asymmetry": 0.01, "Vzz_axis": "towards a neighbouring P", "isotope": "17O", "quadrupole_coupling_size_MHz": 5.78, "highest_NQR_line_MHz": 1.73}, "O10": {"Vzz_1e21_V_per_m2": 9.22, "asymmetry": 0.05, "Vzz_axis": "towards a neighbouring P", "isotope": "17O", "quadrupole_coupling_size_MHz": 5.71, "highest_NQR_line_MHz": 1.71}, "O11": {"Vzz_1e21_V_per_m2": 8.93, "asymmetry": 0.23, "Vzz_axis": "towards a neighbouring P", "isotope": "17O", "quadrupole_coupling_size_MHz": 5.53, "highest_NQR_line_MHz": 1.64}, "O12": {"Vzz_1e21_V_per_m2": 9.54, "asymmetry": 0.16, "Vzz_axis": "towards a neighbouring P", "isotope": "17O", "quadrupole_coupling_size_MHz": 5.9, "highest_NQR_line_MHz": 1.76}, "O13": {"Vzz_1e21_V_per_m2": 8.99, "asymmetry": 0.04, "Vzz_axis": "towards a neighbouring P", "isotope": "17O", "quadrupole_coupling_size_MHz": 5.56, "highest_NQR_line_MHz": 1.67}, "O14": {"Vzz_1e21_V_per_m2": 9.3, "asymmetry": 0.09, "Vzz_axis": "towards a neighbouring P", "isotope": "17O", "quadrupole_coupling_size_MHz": 5.75, "highest_NQR_line_MHz": 1.72}, "O15": {"Vzz_1e21_V_per_m2": 9.12, "asymmetry": 0.09, "Vzz_axis": "towards a neighbouring P", "isotope": "17O", "quadrupole_coupling_size_MHz": 5.65, "highest_NQR_line_MHz": 1.69}, "O16": {"Vzz_1e21_V_per_m2": 8.93, "asymmetry": 0.04, "Vzz_axis": "towards a neighbouring P", "isotope": "17O", "quadrupole_coupling_size_MHz": 5.53, "highest_NQR_line_MHz": 1.66}, "O17": {"Vzz_1e21_V_per_m2": 9.15, "asymmetry": 0.1, "Vzz_axis": "towards a neighbouring P", "isotope": "17O", "quadrupole_coupling_size_MHz": 5.66, "highest_NQR_line_MHz": 1.7}, "O18": {"Vzz_1e21_V_per_m2": 8.93, "asymmetry": 0.11, "Vzz_axis": "towards a neighbouring P", "isotope": "17O", "quadrupole_coupling_size_MHz": 5.53, "highest_NQR_line_MHz": 1.65}, "O19": {"Vzz_1e21_V_per_m2": 9.32, "asymmetry": 0.16, "Vzz_axis": "towards a neighbouring P", "isotope": "17O", "quadrupole_coupling_size_MHz": 5.77, "highest_NQR_line_MHz": 1.72}, "O20": {"Vzz_1e21_V_per_m2": 9.67, "asymmetry": 0.06, "Vzz_axis": "towards a neighbouring P", "isotope": "17O", "quadrupole_coupling_size_MHz": 5.99, "highest_NQR_line_MHz": 1.79}, "O21": {"Vzz_1e21_V_per_m2": 9.38, "asymmetry": 0.74, "Vzz_axis": "towards a neighbouring P", "isotope": "17O", "quadrupole_coupling_size_MHz": 5.81, "highest_NQR_line_MHz": 1.6}, "O22": {"Vzz_1e21_V_per_m2": 8.61, "asymmetry": 0.59, "Vzz_axis": "towards a neighbouring P", "isotope": "17O", "quadrupole_coupling_size_MHz": 5.33, "highest_NQR_line_MHz": 1.51}, "O23": {"Vzz_1e21_V_per_m2": 9.22, "asymmetry": 0.09, "Vzz_axis": "towards a neighbouring P", "isotope": "17O", "quadrupole_coupling_size_MHz": 5.71, "highest_NQR_line_MHz": 1.71}, "O24": {"Vzz_1e21_V_per_m2": 9.25, "asymmetry": 0.68, "Vzz_axis": "towards a neighbouring P", "isotope": "17O", "quadrupole_coupling_size_MHz": 5.73, "highest_NQR_line_MHz": 1.6}}}, "structure": {"cell": {"a": 8.905, "b": 8.951, "c": 15.255, "beta": 125.29}, "sites": [["Ni", "2a", 0.0122, 0.0452, 0.0106], ["Zr", "2a", 0.0957, 0.305, 0.5601], ["Zr", "2a", 0.3253, 0.2686, 0.2985], ["Zr", "2a", 0.5824, 0.2227, 0.0582], ["Zr", "2a", 0.8135, 0.223, 0.7816], ["P", "2a", 0.2045, 0.3705, 0.8196], ["P", "2a", 0.4153, -0.0005, 0.1683], ["P", "2a", 0.4954, 0.5003, 0.1848], ["P", "2a", 0.7134, 0.1271, 0.5282], ["P", "2a", 0.9248, 0.3353, 0.0361], ["P", "2a", 0.9858, 0.1421, 0.3251], ["O", "2a", 0.011, 0.2578, 0.4066], ["O", "2a", 0.052, 0.3316, 0.8339], ["O", "2a", 0.0918, 0.2501, 0.1298], ["O", "2a", 0.1438, 0.3214, 0.707], ["O", "2a", 0.156, 0.142, 0.3234], ["O", "2a", 0.2267, 0.0853, 0.6025], ["O", "2a", 0.2349, 0.4599, 0.3297], ["O", "2a", 0.3422, 0.3866, 0.6118], ["O", "2a", 0.3788, 0.286, 0.904], ["O", "2a", 0.417, 0.0959, 0.2509], ["O", "2a", 0.4198, 0.0921, 0.0859], ["O", "2a", 0.449, 0.416, 0.2529], ["O", "2a", 0.5137, 0.3959, 0.1131], ["O", "2a", 0.5621, 0.2354, 0.449], ["O", "2a", 0.5716, 0.1122, 0.7248], ["O", "2a", 0.6465, 0.0335, 0.0062], ["O", "2a", 0.6775, 0.4153, 0.7562], ["O", "2a", 0.7689, 0.3486, 0.0483], ["O", "2a", 0.782, 0.1757, 0.642], ["O", "2a", 0.8102, 0.1696, 0.2147], ["O", "2a", 0.8785, 0.135, 0.5187], ["O", "2a", 0.869, 0.2299, 0.9397], ["O", "2a", 0.9745, 0.5103, 0.5181], ["O", "2a", 0.9671, 0.0145, 0.8652]], "relaxed_in": "r²SCAN+U (U = 2.4 eV on Ni)", "starting_structure": "a calculated one from the Materials Project"}, "ground_state": {"method": "r²SCAN+U", "program": "our DFT code", "energy_above_hull_meV_per_atom": 7, "magnetic_order": "ferromagnetic", "kind_of_order_is_decided_in_this_method": false}, "notes_on_the_results": {"notes": ["By Löwdin's projections, O12's p orbital along the axis of Vzz holds 1.55 electrons, and the two across it 1.78 each on average; O20's p orbital along the axis of Vzz holds 1.55 electrons, and the two across it 1.78 each on average; O21's p orbital along the axis of Vzz holds 1.56 electrons, and the two across it 1.79 each on average. These counts move charge from anions to cations, so they compare only between sites with like neighbours, and to about 0.03 electron. In our tests such counts followed large changes of a gradient, but not always those of about 10%.", "Where the asymmetry is near 1, Vzz's sign and axis say little.", "The remaining notes are on the crystal's structure and ground state.", "The crystal's relaxation moved far from the starting structure.", "The magnetic order is undecided, since the lowest states are too close to rank with confidence. The spins lie 7.7 Å or more apart and hardly couple, so they would be paramagnetic at all but the lowest temperatures."]}, "run_times": {"this_property": ["Our DFT code, r²SCAN+U single point with electric field gradients (70 atoms, 36 k-points, spin-polarised): 5.3 min on 16 vCPUs (AMD EPYC).", "Our DFT code, r²SCAN+U single point (70 atoms, 36 k-points, spin-polarised): 5.5 min on 16 vCPUs (AMD EPYC).", "Together these used 2.9 vCPU-hours."]}}